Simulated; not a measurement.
{"formula": "RbPb2PuCl8", "space_group": "Pmmm", "property": "magnetic ground state among collinear orders", "method": {"name": "r²SCAN+rVV10", "program": "dft", "known_error": "On compounds of Ce, Yb and the actinides in our tests, it told rightly whether a magnet has a net moment or is an antiferromagnet in 29 of 41, and gave moments to 30 of 43 that have no magnetic order."}, "notes": ["The moments are spins alone, and a site's is that within a sphere whose radius is about 0.4 of its atom's shortest bond.", "The values with spin–orbit coupling rest on a further run, with no atom moved and the spins started along c. All the others leave it out. A small change in an actinide's spin doesn't show that the coupling matters little.", "A partly filled 5f shell has several states in r²SCAN, and a calculation can end in one that is up to 0.1 eV per atom above the lowest, with another gap and another ranking of the magnetic orders.", "The moments on plutonium are the spins alone, without the orbital moment, which opposes the spin and is usually as large or larger. The real moments on plutonium, and their order, may be quite different, or they may vanish. With five 5f electrons plutonium's real moment is about 1 μB at most, and with six it is zero, so a larger spin here doesn't mean a larger real moment.", "r²SCAN puts the filled 5f levels of plutonium too high and the empty ones too low, so the real gap may be much wider than r²SCAN's, as it was by 1.5 to 2 eV in our tests of three dioxides."], "caution": "Some of these results are doubtful; see the notes after them.", "structure": {"cell": {"a": 4.994, "b": 7.08, "c": 9.687}, "sites": [["Rb", "1a", 0, 0, 0], ["Pb", "2t", 0.5, 0.5, 0.2409], ["Pu", "1c", 0, 0, 0.5], ["Cl", "2o", 0.5, 0.2691, 0], ["Cl", "2p", 0.5, 0.2231, 0.5], ["Cl", "4u", 0, 0.2546, 0.2771]], "relaxed_in": "r²SCAN+rVV10", "starting_structure": "a calculated one from the Alexandria database"}, "values": {"magnetic_order": "ferromagnetic", "kind_of_order_is_decided_in_this_method": false, "net_moment_μB_per_formula_unit": 5.0, "magnetisation_T": 0.17, "site_moments_μB": {"Pu": 4.78}, "with_spin_orbit": {"sizes_of_spin_moments_μB": {"Pu": 4.61}, "net_spin_moment_μB_per_formula_unit": 4.85}, "without_it_on_the_same_k_points": {"sizes_of_spin_moments_μB": {"Pu": 4.78}, "net_spin_moment_μB_per_formula_unit": 5.0}, "list_of_orders": [{"order": "spins opposed in none of the Pu–Pu pairs at 4.99 Å, none at 7.08 Å and all at 9.69 Å", "energy_meV_per_magnetic_atom": 0.0}, {"order": "parallel spins", "energy_meV_per_magnetic_atom": 0}, {"order": "spins opposed in none of the Pu–Pu pairs at 4.99 Å, all at 7.08 Å and none at 9.69 Å", "energy_meV_per_magnetic_atom": 0.0}, {"order": "spins opposed in none of the Pu–Pu pairs at 4.99 Å, all at 7.08 Å and all at 9.69 Å", "energy_meV_per_magnetic_atom": 0.0}, {"order": "spins opposed in all of the Pu–Pu pairs at 4.99 Å, all at 7.08 Å and none at 9.69 Å", "energy_meV_per_magnetic_atom": 0.5}]}, "ground_state": {"method": "r²SCAN+rVV10", "program": "dft", "energy_above_hull_meV_per_atom": 50}, "notes_on_the_results": {"notes": ["By their coarse meshes of k-points, the list's energies can be several meV off.", "The lowest orders that were compared lie within 1 meV per magnetic atom of each other, so in this method the crystal would order only below about 10 K, if at all, unless other pairs of spins couple more strongly.", "The crystal's relaxation moved far from the starting structure.", "The crystal's relaxation began in space group P2/m with 12 atoms in the primitive cell, and ended within 0.03 Å of the higher symmetry of space group Pmmm.", "The magnetic order is undecided, since the lowest states are too close to rank with confidence. One of them has opposed spins and no net moment, and the values are for another.", "This is the lowest state found from 12 collinear starts. The list's distances and energies, per Pu, are from rougher runs with fewer k-points, on the structure relaxed from parallel spins. With the two compared states relaxed and with the full k-points, the best other state lies within 0.1 meV per Pu of it. In the rougher runs, an opposed order at +0.5 meV per Pu has a gap in r²SCAN+rVV10 that is 0.12 eV wider than parallel spins'. The list leaves out further states, from +0.5 up."]}}